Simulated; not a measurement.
{"formula": "SrSc2F8", "space_group": "C2/m", "property": "point defect", "of": {"defect": "interstitial F"}, "method": {"name": "HSE06 supercell at one k-point, with the atoms held where r²SCAN left them after a search in PBEsol, and corrected for its size", "program": "VASP 6.6.1, with our DFT code for the band gap and the permittivities, and pydefect 0.10.1 for the correction"}, "notes": ["Charges from +1 to −1 were calculated, in a supercell of 66 atoms whose images lie 9.5 Å apart. There, at one mean-value k-point, away from Γ, VASP relaxed nine defect structures with PBEsol, and then, with r²SCAN, the best at each charge that the defect held. A relaxation stops, often at its first step in the second functional, once it is predicted to gain under 4 meV more in the first or 8 meV in the second, and that gain is counted. One that runs out of steps may have up to 50 meV left. The size correction (after Kumagai and Oba) uses a static permittivity of 10.9 to 13.7 by axis.", "Each charge's spin was chosen at a k-point that splits degenerate levels, and in PBEsol unless another came close there, so a higher one may be the true one. Only its likeliest places were calculated, so a lower one may have been missed. Only the nearest neighbours are listed, so longer bonds may be left out.", "The remaining notes are on the crystal's structure and ground state.", "The gap of a halide in r²SCAN is typically 25 to 35% too narrow, by our tests."], "caution": "Some of these results are doubtful; see the notes after them.", "values": {"host_band_gap_eV": 8.1, "stable_charges": [1, 0, -1], "transition_levels": [{"charges": "+1/0", "above_valence_band_eV": 0.8, "below_conduction_band_eV": 7.3}, {"charges": "0/-1", "above_valence_band_eV": 2.01, "below_conduction_band_eV": 6.09}]}, "structure": {"cell": {"a": 6.547, "b": 9.784, "c": 4.026, "beta": 100.07}, "sites": [["Sr", "2a", 0, 0, 0], ["Sc", "4h", 0, 0.3237, 0.5], ["F", "4g", 0, 0.2593, 0], ["F", "4i", 0.3928, 0, 0.2216], ["F", "8j", 0.1894, 0.1388, 0.5674]], "relaxed_in": "r²SCAN", "starting_structure": "a calculated one from the Alexandria database"}, "ground_state": {"method": "r²SCAN", "program": "our DFT code", "energy_above_hull_meV_per_atom": 13, "magnetic_order": "none"}, "notes_on_the_results": {"notes": ["VASP then ran HSE06 on three of the defect's structures and on the perfect cell, with the atoms held. Those are the states that were stable in r²SCAN or might become so, and the hybrid hasn't tested any other charge. The valence-band top is the perfect cell's highest level, moved by r²SCAN's step from its k-point to the true top, and the gap of 8.1 eV is HSE06's by our DFT code.", "As the Fermi level rises through the gap, the defect's charge goes from +1 to 0, then −1. (+1/0) lies 0.80 eV above the valence-band top and 7.30 eV below the conduction-band bottom. (0/−1) lies 2.01 eV above the valence-band top and 6.09 eV below the conduction-band bottom.", "Counting from the valence-band top, the study from r²SCAN's energies, in the same gap, has (+1/0) at 1.19 eV; (0/−1) at 2.18 eV.", "At a charge of −1, it has 2 Sc at 2.04 to 2.20 Å, 4 F at 2.24 to 2.32 Å and 1 Sr at 2.32 Å, and one F atom has moved 1.0 Å away from it. At a charge of 0, with one unpaired electron and 82% of the atoms' spin on two F, it has 2 F at 1.96 to 2.12 Å and 1 Sc at 2.11 Å, and one F atom has moved 0.8 Å away from it. At a charge of +1, it has 2 F at 1.71 to 1.97 Å.", "At a charge of +1, HSE06 leaves a force of 1.3 eV/Å, net of any in the perfect cell, on an atom, so that state might gain up to some tenths of an eV by relaxing.", "In the study in r²SCAN, the last hole at a charge of +1 is bound hardly more deeply, if at all, than one that traps itself in the perfect crystal, which gains 1.87 eV with its self-interaction avoided. So it may belong or pass to the host, and that charge may not be stable. HSE06 often makes so wide a gap too narrow, by a few tenths of an eV or, in the widest, by over 2 eV, so levels may lie further from one edge or both than is given, and one just inside the true gap may be missed."], "on_the_method": {"known_error": "This sort of defect wasn't checked systematically, but donors' levels deeper than 0.1 eV were 0.3 eV from measured ones on average, and anion vacancies' 0.5 eV."}}, "run_times": {"this_property": ["Our DFT code, r²SCAN single point (11 atoms, 80 k-points): 13 s on 4 vCPUs (Intel Xeon).", "Our DFT code, HSE06 single point with band energies (11 atoms, 45 k-points, bands at 3 k-points): 24 s on 16 vCPUs (AMD EPYC).", "Our DFT code, r²SCAN single point with band energies (11 atoms, 175 k-points, bands at 4 k-points): 20 s on 4 vCPUs (Intel Xeon).", "Our DFT code, r²SCAN DFPT Γ-point phonons, permittivity and Born charges with their ground state (11 atoms, 80 k-points, further k-points of its own for the field's response): 18 s on 16 vCPUs (AMD EPYC).", "pydefect, finite-size charge corrections, 11 runs: 2 to 3 s each on 4 vCPUs, summing to 26 s.", "Its runs, timed or not, include those on the perfect crystal, and the semilocal search for the defect's structures."]}}